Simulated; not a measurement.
{"formula": "InAl2N3", "space_group": "Cmc2_1", "property": "Seebeck coefficient against doping and temperature", "of": {"carriers": "electrons"}, "method": {"name": "Boltzmann equation at a constant relaxation time, on HSE06's bands with spin–orbit coupling, as our own script fitted them to its levels and r²SCAN's", "program": "The DFT code and BoltzTraP2 26.3.1"}, "notes": ["BoltzTraP2 interpolated the bands from 349 k-points that symmetry leaves distinct, and misses further points near the edges by about 2 meV.", "Each mass is that of one parabolic band with as many electrons and the same conductivity or Seebeck coefficient.", "The values without an axis are for grains of all orientations side by side.", "While one sign of carrier conducts, the coefficient depends on how the relaxation time changes with energy, and not on its length. The second set of values has scattering in proportion to the density of states, which in doped crystals missed measurements by more, nearly always falling short, and sometimes had the wrong sign.", "The highest power factor is sought among the dopings of 10¹⁷ to 10²¹ per cm³ that give the coefficient the carriers' own sign, and leave the Fermi level within 0.5 eV of the gap.", "Doping only moves the Fermi level in the static crystal's bands, which is crude at 10²¹ per cm³. Phonon drag and polarons are left out, and whether the crystal can be so doped or so heated isn't calculated.", "The remaining notes are on the crystal's structure and ground state.", "The gap in r²SCAN is typically 20 to 30% too narrow, by our tests."], "caution": "Some of these results are doubtful; see the notes after them.", "values": {"net_doping_per_cm3": [1e+18, 1e+19, 1e+20, 1e+21], "seebeck_coefficient_microvolt_per_K": {"300 K": [-330, -149, -41, null], "600 K": [-421, -229, -80, null], "900 K": [-476, -281, -114, null]}, "seebeck_coefficient_with_scattering_by_density_of_states_microvolt_per_K": {"300 K": [-280, -109, -22, null], "600 K": [-369, -181, -46, null], "900 K": [-421, -228, -70, null]}, "seebeck_coefficient_by_axis_microvolt_per_K": {"a": {"300 K": [-330, -149, -41, null], "600 K": [-421, -229, -80, null], "900 K": [-475, -281, -114, null]}, "b": {"300 K": [-330, -149, -41, null], "600 K": [-421, -230, -80, null], "900 K": [-476, -281, -114, null]}, "c": {"300 K": [-330, -149, -41, null], "600 K": [-421, -229, -80, null], "900 K": [-476, -281, -114, null]}}, "conductivity_over_relaxation_time_1e18_per_ohm_m_s": {"300 K": [0.098, 0.96, 8.5, null], "600 K": [0.093, 0.92, 8.3, null], "900 K": [0.089, 0.88, 8.1, null]}, "conductivity_over_relaxation_time_by_axis_1e18_per_ohm_m_s": {"a": {"300 K": [0.095, 0.94, 8.2, null], "600 K": [0.091, 0.9, 8.1, null], "900 K": [0.087, 0.86, 7.8, null]}, "b": {"300 K": [0.1, 0.97, 8.6, null], "600 K": [0.095, 0.94, 8.5, null], "900 K": [0.091, 0.9, 8.3, null]}, "c": {"300 K": [0.099, 0.97, 8.5, null], "600 K": [0.094, 0.93, 8.4, null], "900 K": [0.09, 0.89, 8.2, null]}}, "fermi_level_above_the_conduction_band_bottom_eV": {"300 K": [-0.03, 0.05, 0.26, null], "600 K": [-0.12, 0.01, 0.25, null], "900 K": [-0.23, -0.04, 0.23, null]}, "conductivity_mass_in_electron_masses": {"300 K": [0.29, 0.29, 0.33, null], "600 K": [0.3, 0.31, 0.34, null], "900 K": [0.32, 0.32, 0.35, null]}, "seebeck_mass_in_electron_masses": {"300 K": [0.28, 0.28, 0.3, null], "600 K": [0.28, 0.29, 0.3, null], "900 K": [0.29, 0.29, 0.3, null]}, "highest_power_factor_over_relaxation_time_1e10_W_per_m_K2_s": {"300 K": 2.1, "600 K": 5.9, "900 K": 11}, "doping_at_that_power_factor_per_cm3": {"300 K": 1e+19, "600 K": 4e+19, "900 K": 7e+19}, "seebeck_coefficient_at_that_power_factor_microvolt_per_K": {"300 K": -129, "600 K": -135, "900 K": -135}, "gap_of_these_bands_eV": 3.51}, "structure": {"cell": {"a": 9.76, "b": 5.612, "c": 5.199}, "sites": [["In", "4a", 0, 0.178, 0], ["Al", "8b", 0.1717, 0.3368, 0.4945], ["N", "4a", 0, 0.2014, 0.5799], ["N", "8b", 0.185, 0.3514, 0.13]], "relaxed_in": "r²SCAN", "starting_structure": "a calculated one from the Materials Project"}, "ground_state": {"method": "r²SCAN", "program": "dft", "energy_above_hull_meV_per_atom": 8, "magnetic_order": "none"}, "notes_on_the_results": {"notes": ["The bands are r²SCAN's, corrected by a fit to HSE06's own levels at 60 k-points. Near the edges the fit misses a point that is left out of it by about 2 meV, on average.", "The bands have a gap of 3.51 eV, against a gap of 2.75 eV in r²SCAN with spin–orbit coupling.", "Within 0.3 eV of their bottom, the conduction bands have minima at Γ (one valley).", "A null Seebeck coefficient at one doping is where the Fermi level would lie over 0.5 eV beyond the gap, which wasn't calculated."], "on_the_method": {"known_error": "In our only tests with gaps over 1 eV in r²SCAN, on three oxides and TiCoSb, whose gaps reach 2.2 eV, it fell short of all 14 measured coefficients, typically by a third."}}, "run_times": {"this_property": ["r²SCAN+SOC single point with band energies, 6 runs (12 atoms, 72 k-points): from 10 s (bands at 12 k-points) to 32 s (bands at 154 k-points) on 16 vCPUs (AMD EPYC), summing to 97 s.", "Gaussian-process model of a hybrid's correction to the bands, 3 runs: 2 to 3 s each on 4 vCPUs (AMD EPYC), summing to 8 s.", "HSE06+SOC single point with band energies, 2 runs (12 atoms, 36 k-points, light settings): 97 s (bands at 20 k-points) and 2.4 min (bands at 28 k-points) on 16 vCPUs (AMD EPYC).", "BoltzTraP2, band interpolation and Boltzmann transport (12 atoms, 14 bands, 349 irreducible k-points): 8 s on 4 vCPUs (AMD EPYC).", "BoltzTraP2, band interpolation and search for valleys (12 atoms, 14 bands, 349 irreducible k-points): 4 s on 4 vCPUs (AMD EPYC).", "Together these used 92 vCPU-minutes."]}}